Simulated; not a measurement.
{"formula": "KNaAmTaO5", "space_group": "P4/nmm", "property": "refractive index and optical absorption", "method": {"name": "r²SCAN by independent particles, moved to HSE06's gap, without excitons, local fields, phonons or spin–orbit coupling", "program": "dft", "known_error": "We have no test on magnets, and in our tests on 54 other crystals with direct gaps over 1.2 eV, it missed the refractive index measured below the gap by 3% on average."}, "notes": ["Spin–orbit coupling, which is left out, splits a partly filled f shell, and may change the gap and this spectrum markedly.", "The onsets share the error of HSE06's gap. We have no test on such magnets, and in our tests on four magnetic dioxides of actinides HSE06 missed the measured gap by 0.3 eV on average.", "The remaining notes are on the crystal's structure and ground state.", "Nearly all the compounds of Am from which the hull is built are copies of like elements' compounds, so a missing competing phase is likelier than usual.", "A partly filled 5f shell has several states in r²SCAN, and a calculation can end in one that is up to 0.1 eV per atom above the lowest, with another gap and another ranking of the magnetic orders. In our tests against measurement, r²SCAN bound trivalent americium too weakly, by about 0.8 eV for each Am atom, and tetravalent by 0.4. So it can make americium divalent where it really isn't.", "The ground state's moments on americium are the spins alone, without the orbital moments that spin–orbit coupling brings. In trivalent americium, the usual kind, the orbital moment cancels the spin, so americium may really have no moment.", "r²SCAN puts the filled 5f levels of americium too high and the empty ones too low, so the real gap may be much wider than r²SCAN's, as it was by 1.5 to 2 eV in our tests of three dioxides.", "With spin–orbit coupling a gap in r²SCAN is usually too narrow, so it needn't be nearer the real one than the gap without.", "r²SCAN can choose the wrong magnetic order, or give one to a crystal that really has none."], "caution": "Some of these results are doubtful; see the notes after them.", "structure": {"origin_choice": 2, "cell": {"a": 5.716, "c": 8.224}, "sites": [["K", "2a", 0.75, 0.25, 0], ["Na", "2c", 0.25, 0.25, 0.242], ["Am", "2b", 0.75, 0.25, 0.5], ["Ta", "2c", 0.25, 0.25, 0.742], ["O", "2c", 0.25, 0.25, 0.9659], ["O", "8j", 0.0192, 0.0192, 0.6714]], "relaxed_in": "r²SCAN", "starting_structure": "a guess, made by putting other elements into another crystal's structure, with its cell estimated from like compounds, by learned potentials and a fit to DFT's volumes"}, "values": {"refractive_index_at_long_wavelengths": 1.81, "electronic_permittivity": 3.28, "refractive_index_at_589_nm": 1.84, "refractive_index_at_589_nm_by_polarisation": {"across c": 1.84, "along c": 1.82}, "birefringence_at_long_wavelengths": 0.019, "birefringence_at_589_nm": 0.024, "abbe_number": 48, "onset_of_direct_absorption_at_1_per_μm_eV": 3.76, "onset_above_band_gap_eV": 0.11, "onset_of_direct_absorption_at_10_per_μm_eV": 5.99, "direct_absorption_at_589_nm_per_μm": 0, "efficiency_of_an_ideal_solar_cell_0.5_μm_thick_by_direct_absorption_percent": 0.3}, "ground_state": {"method": "r²SCAN", "program": "dft", "energy_above_hull_meV_per_atom": 0, "magnetic_order": "antiferromagnetic"}, "notes_on_the_results": {"notes": ["Every transition is moved up by 2.65 eV, which makes the least direct gap 3.72 eV, as in HSE06. The band gap in HSE06 is 3.65 eV, and without phonons nothing is absorbed between the two.", "The transition across r²SCAN's least direct gap, at A, is forbidden or nearly so: its Kane energy 2|p|²/m is under 0.01 eV. No transition at that point up to 3.0 eV higher has a mean Kane energy of 1 eV.", "Some polarisation reaches 1 per μm at 3.75 eV, but from 3.99 to 4.97 eV none does, and only at 5.73 eV do they all. By axis, it is first reached at 3.75 eV across c and 5.73 eV along c. In between, the strongest absorption falls back to 0.00 per μm, at 4.23 eV.", "Up to 11 eV, the mean ε₂, smoothed by 0.1 eV, has peaks of 1.4 at 6.2 eV, 1.1 at 7.7 eV and 4.2 at 10.0 eV.", "The shift exceeds the gap that it corrects, so the strength of the absorption near the edge is uncertain. Where that absorption is strong, the index is uncertain too, even at long wavelengths. In a magnet one shift for all transitions is crude, and those within an ion's own shell, which colour many such crystals, are missing. With Am, spin–orbit coupling could lower the edge by anything from almost nothing to about 1.2 eV, and no value from this spectrum is corrected for that. If p, d or f levels of Am form a band edge, spin–orbit coupling mixes them, which can brighten a weak or forbidden transition, though not one that parity forbids, and can shrink the spread between polarisations. r²SCAN misplaces the f levels of Am, so the transitions from or to them are unreliable.", "A weaker band lies below the main absorption, and the onset at 1 per μm may be either's."]}, "run_times": {"this_property": ["HSE06 single point with band energies, 2 runs (18 atoms, 32 k-points, bands at 1 k-point, spin-polarised): 1.9 to 2.6 min each on 16 vCPUs (Intel Xeon).", "PBEsol+U single point, 2 runs (18 atoms, 8 k-points, spin-polarised): 11 to 16 s each on 4 vCPUs (Intel Xeon).", "PBEsol+U search for the lowest filling of the orbitals (18 atoms, 8 k-points, spin-polarised, light settings): 32 s on 4 vCPUs (Intel Xeon).", "r²SCAN single point with independent-particle optics (18 atoms, 150 k-points, 91 empty bands, k·p interpolation between the k-points, spin-polarised): 25 min on 4 vCPUs (Intel Xeon).", "r²SCAN single point with independent-particle optics (18 atoms, 150 k-points, 1 k-point for the optics, 58 empty bands, spin-polarised): 28 s on 16 vCPUs (AMD EPYC).", "Together these used 3.0 vCPU-hours."]}}